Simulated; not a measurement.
{"formula": "Li3SbS3", "space_group": "Pna2_1", "property": "effective masses", "method": {"name": "r²SCAN without spin–orbit coupling or phonons, as the bare bands' conductivity masses, averaged over each edge's carriers at 300 K", "program": "The DFT code and BoltzTraP2 26.3.1", "known_error": "In our tests against HSE06 with spin–orbit coupling, r²SCAN's mean masses were 8% off for the electrons of 12 semiconductors and 13% off for the holes of nine, which were mostly too light."}, "notes": ["A carrier's mass is the harmonic mean over directions.", "The distance to the next band is the least at one k-point, among the states within 0.1 eV of the edge.", "Spin–orbit coupling on its heavy atoms can change the masses markedly.", "Coordinates of k are in the reciprocal axes of the conventional cell.", "The remaining notes are on the crystal's structure and ground state.", "The gap in r²SCAN is typically 20 to 30% too narrow, by our tests."], "caution": "The crystal's structure or ground state is in some doubt; see the notes after the results.", "structure": {"cell": {"a": 8.005, "b": 6.796, "c": 10.128}, "sites": [["Li", "4a", 0.06, 0.0436, 0], ["Li", "4a", 0.0888, 0.3458, 0.4585], ["Li", "4a", 0.2431, 0.3747, 0.1588], ["Sb", "4a", 0.2368, 0.3948, 0.7751], ["S", "4a", 0.0368, 0.1384, 0.2663], ["S", "4a", 0.1607, 0.696, 0.4583], ["S", "4a", 0.178, 0.7041, 0.0818]], "relaxed_in": "r²SCAN", "starting_structure": "a calculated one from the Materials Project"}, "values": {"electron_mass_mₑ": 0.74, "electron_masses_by_direction_mₑ": {"along c": 0.43, "along b": 0.87, "along a": 1.7}, "electron_density_of_states_mass_mₑ": 2.5, "effective_density_of_conduction_states_at_300_K_per_cm3": 1e+20, "conduction_bottom_at": "near k = (0, 0.26, 0.29)", "distance_to_the_next_conduction_band_eV": 0.0, "hole_mass_mₑ": 2.1, "hole_masses_by_direction_mₑ": {"along c": 1.9, "along b": 1.9, "along a": 2.8}, "hole_density_of_states_mass_mₑ": 2.9, "effective_density_of_valence_states_at_300_K_per_cm3": 1.3e+20, "valence_top_at": "near k = (0, 0, 0.38)", "distance_to_the_next_valence_band_eV": 0.0}, "ground_state": {"method": "r²SCAN", "program": "dft", "energy_above_hull_meV_per_atom": 0, "magnetic_order": "none"}, "notes_on_the_results": {"notes": ["The remaining notes are on the crystal's structure and ground state.", "Learned potentials relaxed some other structures of this formula and put them higher, and DFT didn't calculate them, so one may still be lower."]}, "run_times": {"this_property": ["r²SCAN single point with band energies, 6 runs (28 atoms, 24 k-points): from 16 s (bands at 26 k-points) to 85 s (bands at 320 k-points) on 16 vCPUs (AMD EPYC), summing to 6.2 min.", "r²SCAN single point with band energies (28 atoms, 24 k-points, bands at 2 k-points): 17 s on 4 vCPUs (AMD EPYC).", "BoltzTraP2, band interpolation and Boltzmann transport (28 atoms, 10 bands, 647 irreducible k-points): 12 s on 4 vCPUs (Intel Xeon).", "Together these used 1.7 vCPU-hours."]}}